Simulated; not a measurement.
{"formula": "LaCu2Au10", "space_group": "Fmmm", "property": "orbital make-up of the electronic states", "method": {"name": "r²SCAN, with Löwdin's projections of the states", "program": "our DFT code", "known_error": "In our tests on 61 crystals, our DFT code and VASP agreed within 0.05 eV on a centre and 1 point on a share nine times in ten, but another choice of orbitals often changes a share by 10 to 60% of itself, and typically moves a centre by 0.1 eV, or by 0.3 for an early metal's d and 0.7 for a metal's p."}, "notes": ["Our DFT code projects the states on free atoms' orbitals, made orthogonal by Löwdin's method, and our own script averages over energy, so counts and shares are approximate.", "A shell's centre is the mean energy of the middle 80% of its filled states, over all its element's atoms, and its marks are the means around their 10% and 90% points. Its count includes its share of the bonds, so a formally empty shell has one too.", "Energies are from the Fermi level, and states are counted down to −12 eV, or −17 for La 5d. A shell may have gaps between its marks, so its centre is a mean and needn't be a level. Weight in a distant band can pull a mark far out, and the centre too.", "Densities of states are of both spins, and are converged to about 5%, except beside narrow peaks and in dips. Those at the Fermi level are averaged over about 0.1 eV, so beside a steep edge they take in its tail.", "The d shell of La is wide enough to take in part of the neighbours' states, so its weight in the filled states and at the Fermi level can be too high.", "The f shell of La is empty in the free atom, so its count is mixed in from other states, and its weight in the filled states and at the Fermi level depends much on the projection.", "These states are calculated without spin–orbit coupling, which would split Au 5d."], "caution": "Some of these results are doubtful; see the notes after them.", "structure": {"cell": {"a": 5.433, "b": 13.031, "c": 13.404}, "sites": [["La", "4a", 0, 0, 0], ["Cu", "8e", 0.25, 0.25, 0], ["Au", "8d", 0.25, 0, 0.25], ["Au", "16m", 0, 0.1123, 0.3962], ["Au", "16m", 0, 0.1787, 0.1628]], "relaxed_in": "r²SCAN", "starting_structure": "a calculated one from the Alexandria database"}, "values": {"filled_shells": {"La 5d": {"electrons_per_atom": 2.1, "centre_eV": -3.59, "lower_mark_eV": -6.6, "upper_mark_eV": -0.5}, "La 4f": {"electrons_per_atom": 0.2, "centre_eV": -2.71, "lower_mark_eV": -5.6, "upper_mark_eV": -0.3}, "Cu 3d": {"electrons_per_atom": 9.8, "centre_eV": -2.63, "lower_mark_eV": -4.6, "upper_mark_eV": -1.8}, "Au 5d": {"electrons_per_atom": 9.7, "centre_eV": -4.47, "lower_mark_eV": -6.3, "upper_mark_eV": -2.5}}, "states_at_the_fermi_level_per_eV_per_atom": 0.31, "mean_states_per_eV_per_atom_in_ranges_from_the_fermi_level": {"−1.5 to 0 eV": 0.31, "−0.3 to 0 eV": 0.28, "0 to 0.3 eV": 0.28, "0 to 1.5 eV": 0.39}, "shares_at_the_fermi_level_percent": {"Au 5d": 20, "La 5d": 15, "Cu 3d": 6, "La 4f": 2, "the rest": 57}, "states_at_the_fermi_level_per_eV_per_atom_of_its_element": {"La 5d": 0.59, "La 4f": 0.093, "Cu 3d": 0.13, "Au 5d": 0.082}}, "ground_state": {"method": "r²SCAN", "program": "our DFT code", "energy_above_hull_meV_per_atom": 9, "magnetic_order": "none"}, "notes_on_the_results": {"notes": ["Within 1.5 eV of the Fermi level the density of states, per eV and atom and averaged over about 0.1 eV, is highest (0.61) at the upper end of that range. Within 1.5 eV of the Fermi level it is lowest (0.25) at −0.30 eV.", "The rest of the states lies in shells that aren't named, such as most elements' outer s, or in no orbital, as between the atoms. At the Fermi level it is so large that the named shells are a poor description. Most metals' empty p shells aren't projected on, so their neighbours' counts and shares take in part of that weight."]}, "run_times": {"this_property": ["Our DFT code, r²SCAN single point with density of states (13 atoms, 8×8×8 k-mesh, 14×14×14 k-mesh for the density of states): 73 s on 16 vCPUs (AMD EPYC)."]}}